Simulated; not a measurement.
{"formula": "Sr2Au3", "space_group": "R-3m", "property": "optical response and colour of a metal", "method": {"name": "r²SCAN", "program": "dft", "known_error": "In our tests on 21 metals, its reflectance near 633 nm missed the measured one by 4 percentage points in the median, but by 19 to 28 in copper, TiN and AuAl₂, and in an earlier test by 38 in VN."}, "notes": ["The spectrum is that of independent particles, without local fields or spin–orbit coupling. The free electrons' damping isn't calculated, but taken as 0.1 eV. The transitions between bands are smeared by 0.1 eV, and their lifetimes, which would smooth peaks and dips, are left out.", "A reflectance is a flat surface's at normal incidence, and the colour is that of its mirror reflection in daylight. They and ε are means over polarisations. The film is free-standing and has that mean ε, and the sunlight is AM1.5G. The sphere is far smaller than the wavelength, and a value for a range is a mean over photon energy. The dip is the lowest clear local minimum from 390 to 750 nm, and its place is only rough.", "r²SCAN puts the filled d bands of Au too high, so any transitions from them begin too low, in a true metal by some tenths of an eV.", "The lowest plasmon is taken as the first energy at which ε₁ rises through zero with an ε₂ under 2, or under 5 if that zero is sharp. The strongest peak of energy loss can lie far higher."], "structure": {"cell": {"a": 4.725, "c": 21.955}, "sites": [["Sr", "6c", 0, 0, 0.4124], ["Au", "3a", 0, 0, 0], ["Au", "6c", 0, 0, 0.162]], "relaxed_in": "r²SCAN", "starting_structure": "a calculated one from the Alexandria database"}, "values": {"unscreened_plasma_energy_of_free_electrons_eV": 3.86, "polarisation_of_plasmon_and_onset": "none, as they are those of the mean ε", "lowest_plasmon_eV": 7.88, "interband_onset_eV": null, "reflectance_percent": {"450 nm": 35, "550 nm": 46, "633 nm": 71, "650 nm": 72}, "permittivity_at_633_nm": {"ε1": -7.7, "ε2": 6.8}, "dip_in_reflectance": {"wavelength_nm": 400, "reflectance_percent": 22}, "interband_ε2": {"0.5 eV": 40, "0.75 eV": 31, "1 eV": 28, "1.25 eV": 18, "1.5 eV": 17, "2 eV": 6.1, "3 eV": 3.6, "5 eV": 3.8}, "plasmonic_quality_−ε1/ε2_at_633_nm": 1.1, "colour_CIELAB": {"L*": 77, "a*": 11, "b*": 19, "C*": 22}, "sunlight_absorbed_by_an_opaque_piece_percent": 41, "daylight_through_a_10_nm_film_percent": 57, "width_of_hyperbolic_range_eV": 0.0, "absorption_of_a_small_sphere_in_water_um2_per_um3": {"400 to 700 nm": 38, "700 to 1350 nm": 7.1}, "mean_interband_ε2_from_800_to_2500_nm": 25}, "ground_state": {"method": "r²SCAN", "program": "dft", "energy_above_hull_meV_per_atom": 51, "magnetic_order": "none"}, "notes_on_the_results": {"notes": ["The free electrons' plasma energy is 3.86 eV (3.8 across c and 3.9 along c). The mean ε₁ first rises through zero at 2.72 eV, but with an ε₂ of 3.0 that is too damped to count as a plasmon. With such a loss a zero counts only if its width is under a fifth of its energy, and this one's width is 0.57 eV. The lowest zero that is sharp, or has little loss, is the plasmon at 7.88 eV. By axis, the lowest plasmons are: none under 8 eV (a zero at 2.97 eV is too damped) across c and 2.26 eV along c.", "Up to 8 eV, the mean ε₂ of the transitions between bands has a local peak of 7.1 at 4.0 eV. It is already over 1 at 0.3 eV, the lowest energy that is looked at, so no onset is given. A clear window, in which it stays under 1 just above the plasmon, is looked for only where the plasmon lies under 5 eV.", "At 633 nm, by axis, ε is −9.2 + 9.4i across c and −4.7 + 1.6i along c. Depending on the polarisation, it reflects 67% across c and 78% along c, a contrast of 11 points.", "Between 0.5 and 5 eV, a small sphere of it in water absorbs with its most prominent peak at 2.02 eV, where its cross-section for each volume is 65 μm² per μm³ and ε is −3.4 + 1.4i for the polarisation that absorbs most. By 5 eV that cross-section has risen further, to 87. The sphere's plasmon needs ε₁ near −3.5 and a small ε₂.", "From 5.88 eV to 6.72 eV, ε₁ is negative for one polarisation and positive for another, and that is the widest of several such stretches. But to count as hyperbolic it has to be larger in size than ε₂ in both, and no such range is 0.05 eV wide. Within that stretch it comes nearest at 6.55 eV, where ε is −0.99 + 3.0i across c and 1.1 + 3.5i along c.", "The remaining notes are on the crystal's structure and ground state.", "Another structure of this formula, one from Alexandria in space group Cmcm, lies 41 meV per atom below the crystal."]}, "run_times": {"this_property": ["r²SCAN single point with independent-particle optics (5 atoms, 500 k-points, 89 bands, k·p interpolation between the k-points): 70 s on 4 vCPUs (Intel Xeon)."]}}